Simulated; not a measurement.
{"formula": "PtS4F", "space_group": "P-1", "property": "Seebeck coefficient against doping and temperature", "of": {"carriers": "holes"}, "method": {"name": "Boltzmann equation at a constant relaxation time, on r²SCAN's bands with spin–orbit coupling and without rVV10", "program": "The DFT code and BoltzTraP2 26.3.1", "known_error": "In our only tests with gaps over 1 eV in r²SCAN, on three oxides and TiCoSb, whose gaps reach 2.2 eV, it fell short of all 14 measured coefficients, typically by a third. Our checks add no k-points between the lines that a note describes, so a value can occasionally be off by several times what they show, above all where many bands cross near an edge, as in a supercell."}, "notes": ["Each mass is that of one parabolic band with as many holes and the same conductivity or Seebeck coefficient.", "The values without an axis are for grains of all orientations side by side. In so low a symmetry the axes are the conductivity's principal ones, which are found anew at each doping and temperature.", "While one sign of carrier conducts, the coefficient depends on how the relaxation time changes with energy, and not on its length. The second set of values has scattering in proportion to the density of states, which in doped crystals missed measurements by more, nearly always falling short, and sometimes had the wrong sign.", "The highest power factor is sought among the dopings of 10¹⁷ to 10²¹ per cm³ that give the coefficient the carriers' own sign, and leave the Fermi level within 0.5 eV of the gap.", "Doping only moves the Fermi level in the static crystal's bands, which is crude at 10²¹ per cm³. Phonon drag and polarons are left out, and whether the crystal can be so doped or so heated isn't calculated.", "The remaining notes are on the crystal's structure and ground state.", "In our tests on compounds of Rh, Ir, Pd, Pt or Au with oxygen or a halogen, the gap in r²SCAN+rVV10 was typically 30 to 50% narrower than HSE06's, which may itself be too wide."], "values": {"net_doping_per_cm3": [1e+18, 1e+19, 1e+20, 1e+21], "seebeck_coefficient_microvolt_per_K": {"300 K": [558, 363, 191, 75], "600 K": [687, 489, 296, 128], "900 K": [746, 548, 351, 166]}, "seebeck_coefficient_with_scattering_by_density_of_states_microvolt_per_K": {"300 K": [473, 277, 96, 9], "600 K": [587, 389, 198, 54], "900 K": [660, 462, 267, 101]}, "seebeck_coefficient_by_axis_microvolt_per_K": {"best conducting": {"300 K": [560, 364, 192, 77], "600 K": [687, 489, 296, 126], "900 K": [742, 543, 347, 159]}, "second": {"300 K": [571, 378, 212, 72], "600 K": [701, 503, 308, 130], "900 K": [755, 557, 360, 173]}, "third": {"300 K": [532, 334, 141, 74], "600 K": [650, 453, 264, 137], "900 K": [742, 545, 351, 189]}}, "conductivity_over_relaxation_time_1e18_per_ohm_m_s": {"300 K": [0.021, 0.21, 1.9, 13], "600 K": [0.014, 0.14, 1.4, 10], "900 K": [0.011, 0.11, 1.0, 8.6]}, "conductivity_over_relaxation_time_by_axis_1e18_per_ohm_m_s": {"best conducting": {"300 K": [0.039, 0.38, 3.6, 24], "600 K": [0.026, 0.26, 2.5, 19], "900 K": [0.019, 0.19, 1.9, 16]}, "second": {"300 K": [0.015, 0.15, 1.5, 12], "600 K": [0.012, 0.12, 1.2, 9.4], "900 K": [0.0093, 0.093, 0.92, 7.9]}, "third": {"300 K": [0.0098, 0.096, 0.76, 2.3], "600 K": [0.0047, 0.046, 0.42, 2.5], "900 K": [0.0032, 0.031, 0.3, 2.4]}}, "undoped_seebeck_coefficient_microvolt_per_K": {"900 K": 88}, "undoped_seebeck_coefficient_with_scattering_by_density_of_states_microvolt_per_K": {"900 K": 357}, "undoped_seebeck_coefficient_by_axis_microvolt_per_K": {"best conducting": {"900 K": 324}, "second": {"900 K": -25}, "third": {"900 K": -419}}, "undoped_conductivity_over_relaxation_time_1e18_per_ohm_m_s": {"900 K": 8.7e-05}, "undoped_conductivity_over_relaxation_time_by_axis_1e18_per_ohm_m_s": {"best conducting": {"900 K": 0.00013}, "second": {"900 K": 8.4e-05}, "third": {"900 K": 4.3e-05}}, "undoped_carriers_of_each_sign_per_cm3": {"900 K": 4500000000000000.0}, "fermi_level_below_the_valence_band_top_eV": {"300 K": [-0.1, -0.04, 0.03, 0.14], "600 K": [-0.28, -0.16, -0.04, 0.11], "900 K": [-0.49, -0.31, -0.13, 0.08]}, "conductivity_mass_in_electron_masses": {"300 K": [1.3, 1.3, 1.5, 2.2], "600 K": [2.0, 2.0, 2.1, 2.7], "900 K": [2.7, 2.7, 2.7, 3.3]}, "seebeck_mass_in_electron_masses": {"300 K": [1.7, 1.7, 1.9, 2.6], "600 K": [2.2, 2.2, 2.3, 2.5], "900 K": [2.4, 2.4, 2.4, 2.4]}, "highest_power_factor_over_relaxation_time_1e10_W_per_m_K2_s": {"300 K": 9.1, "600 K": 18, "900 K": 24}, "doping_at_that_power_factor_per_cm3": {"300 K": 4e+20, "600 K": 6e+20, "900 K": 9e+20}, "seebeck_coefficient_at_that_power_factor_microvolt_per_K": {"300 K": 117, "600 K": 164, "900 K": 178}, "gap_of_these_bands_eV": 1.86}, "structure": {"cell": {"a": 5.409, "b": 5.529, "c": 9.307, "alpha": 106.23, "beta": 103.36, "gamma": 90.81}, "sites": [["Pt", "1a", 0, 0, 0], ["Pt", "1e", 0.5, 0.5, 0], ["S", "2i", 0.0752, 0.3518, 0.9261], ["S", "2i", 0.1735, 0.143, 0.5576], ["S", "2i", 0.3179, 0.1924, 0.3957], ["S", "2i", 0.3632, 0.851, 0.9258], ["F", "2i", 0.1702, 0.4228, 0.339]], "relaxed_in": "r²SCAN+rVV10", "starting_structure": "a calculated one from the Alexandria database"}, "ground_state": {"method": "r²SCAN+rVV10", "program": "dft", "energy_above_hull_meV_per_atom": 142, "magnetic_order": "none"}, "notes_on_the_results": {"notes": ["The bands have a gap of 1.86 eV, against a gap of 1.88 eV without spin–orbit coupling.", "Within 0.3 eV of their top, the valence bands have maxima at the zone-boundary point k = (0.5, 0, 0) (one valley), at Γ (one valley, 0.10 eV lower), at the zone-boundary point k = (0, 0.5, −0.5) (one valley, 0.15 eV lower) and at the zone-boundary point k = (0.5, 0, −0.5) (one valley, 0.25 eV lower). Here k is in the reciprocal axes of the conventional cell. Valleys with a barrier of under 15 meV between them count as one. Where two bands cross, the interpolation can make the crossing look like a valley.", "The sums count the calculated bands' states within 1.2 eV of the band edges, with BoltzTraP2's limit on the Fermi function's argument (fd._FD_XMAX) set to 60. For the second set, our script finds the mean squared velocity at each energy in bins of 0.005 meV, on up to eight randomly shifted k-meshes.", "BoltzTraP2 interpolated the bands from 2,027 k-points that symmetry leaves distinct, and misses further points near the edges by about 1 meV. The crystal's lattice planes lie up to 8.7 Å apart, so each k-point near a band edge was put on a line of 16 across the zone, at right angles to those planes. As a check, the sums were repeated with lines of half as many, and with a Fourier series that is smoother from one line to the next, each time with other random shifts. That changes the given tables of Seebeck coefficients and conductivities by 1% or less, with a coefficient's size taken as at least 86 μV/K and at most 500.", "The undoped values hang on the gap, and the coefficient above all on the assumption that electrons and holes have the same relaxation time. At 900 K they hold only for a perfect crystal, since a real one's defects can outnumber so few carriers. At 300 and 600 K so few carriers cross the gap that they aren't given."]}, "run_times": {"this_property": ["r²SCAN single point (12 atoms, 48 k-points): 10 s on 4 vCPUs (AMD EPYC).", "r²SCAN single point (12 atoms, 168 k-points): 10 s on 16 vCPUs (AMD EPYC).", "r²SCAN single point with band energies, 2 runs (12 atoms, 48 k-points): 7 s (bands at 59 k-points) and 9 s (bands at 154 k-points) on 16 vCPUs (AMD EPYC).", "r²SCAN single point with band energies (12 atoms, 48 k-points, bands at 30 k-points): 16 s on 4 vCPUs (AMD EPYC).", "r²SCAN+SOC single point with band energies, 2 runs (12 atoms, 48 k-points): 33 s (bands at 86 k-points) and 78 s (bands at 307 k-points) on 16 vCPUs (Intel Xeon).", "r²SCAN+SOC single point with band energies, 7 runs (12 atoms, 48 k-points): from 43 s to 2.7 min (both of those: bands at 240 k-points) on 16 vCPUs (Intel Xeon), summing to 12 min.", "BoltzTraP2, band interpolation and Boltzmann transport, 3 runs (12 atoms, 10 bands): from 12 s (1,015 irreducible k-points) to 55 s (2,027 irreducible k-points) on 4 vCPUs, summing to 95 s.", "BoltzTraP2, band interpolation and search for valleys (12 atoms, 10 bands, 357 irreducible k-points): 2 s on 4 vCPUs (AMD EPYC).", "Together these used 4.1 vCPU-hours."]}}